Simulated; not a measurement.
{"formula": "Nd2CuO4", "space_group": "Cmce", "property": "band gap", "method": {"name": "HSE06, without phonons or spin–orbit coupling", "program": "our DFT code", "known_error": "In our tests on nine magnetic oxides of copper, HSE06's gap was always wider than the measured one, by 1.4 eV on average."}, "notes": ["HSE06's band edges were sought on its k-mesh, at points where the ground state's bands lie at or near their edges, and where its own levels pointed to a narrower gap. So a place that symmetry doesn't fix is usually taken from those bands, and is only rough.", "Real 4f levels can lie within the gap, and absorb light below it.", "Excitations within a partly filled d shell can absorb light far below this gap.", "Coordinates of k are in the reciprocal axes of the conventional cell.", "The remaining notes are on the crystal's structure and ground state.", "A real form can lie above another if it is made at high pressure or temperature. DFT can also misrank two forms, as r²SCAN puts rutile above anatase, and hcp Co above bcc.", "Nd is calculated as trivalent, with its 4f electrons held in the core, so their moment and levels are left out. Its PAW file is pslibrary's, regenerated with an added f projector that was set by agreement with VASP.", "r²SCAN can choose the wrong magnetic order, or give one to a crystal that really has none."], "values": {"band_gap_eV": 3.32, "gap_type": "indirect", "valence_top_at": "zone-boundary point k = (0, 0, 0.5)", "conduction_bottom_at": "near k = (0.5, 0, 0.5)", "least_direct_gap_eV": 3.53, "least_direct_gap_at": "near k = (0.5, 0, 0.5)", "sizes_of_the_largest_moments_within_atomic_spheres_μB": {"Cu": 0.69}}, "measured": ["Measured on Nd2CuO4 (I4/mmm): ordered moment 0.46 μB (for Cu, neutron scattering).", "Measured on Nd2CuO4 (tetragonal): ordered moment 0.46 μB (for Cu, average per Cu, well below Neel temperature, neutron diffraction).", "Measured on Nd2CuO4 (tetragonal): ordered moment 0.46 μB (for Cu, well below Neel temperature, neutron scattering)."], "structure": {"cell": {"a": 5.225, "b": 12.812, "c": 5.473}, "sites": [["Nd", "8f", 0, 0.1385, 0.4849], ["Cu", "4a", 0, 0, 0], ["O", "8e", 0.25, 0.4856, 0.25], ["O", "8f", 0, 0.1854, 0.0636]], "relaxed_in": "r²SCAN", "starting_structure": "a calculated one from the Materials Project"}, "ground_state": {"method": "r²SCAN", "program": "our DFT code", "energy_above_hull_meV_per_atom": 48, "band_gap_eV": 0.92, "magnetic_order_without_4f_moments": "antiferromagnetic"}, "notes_on_the_results": {"notes": ["The remaining notes are on the crystal's structure and ground state.", "The crystal lies 48 meV per atom above another structure of this formula, a measured one (COD 2101454) in space group I4/mmm."]}, "run_times": {"this_property": ["Our DFT code, HSE06 single point with band energies (14 atoms, 36 k-points, bands at 4 k-points, spin-polarised): 3.2 min on 16 vCPUs (AMD EPYC)."]}}